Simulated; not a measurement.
{"material": "amorphous Ge₃₅Se₃₅Te₃₀", "family": "selector and phase-change alloys", "design": {"base": "Ge", "second": "Te", "second_percent": 30, "third": "Se", "third_percent": 35, "fourth": null, "fourth_percent": 0}, "nominal_atomic_percent": {"Ge": 35.0, "Se": 35.0, "Te": 30.0}, "method": "One cell of this glass, which learned potentials quenched from the melt and DFT then relaxed. One cell's values scatter about the glass's. The melts were cooled under a load, which was chosen to bring six trial glasses near their measured densities. So fast a quench leaves more disorder than a real glass has, and the composition may really crystallise or unmix. VASP then calculated the cells in r²SCAN+rVV10 at one k-point, without spin. A cell counts as relaxed if no force is over 0.15 eV/Å. A learned potential proposes how the ions follow a strain or a field, and directions in which it slides are pinned. That can leave one cell's modulus a fifth too high. The moduli are Voigt's averages, an upper bound. Neighbours are counted within 0.4 Å of the sum of their covalent radii but not across four-membered rings, and their means are over the atoms. The mean bond length averages each kind of bond's median. The formation energy is from the elements' crystals and molecules, whose runs had their own cutoff and k-meshes, with no correction. The electrons' responses are plain r²SCAN's. The spectrum is of independent electrons on a finer mesh, with the empty bands raised by HSE06's shift. Tauc's line is fitted where α is 100,000 to 400,000 per cm. The index is at 1550 nm, from that spectrum alone. The index leaves out the defects' absorption, below the Tauc gap or under 0.25 eV in r²SCAN. A nearly gapless cell's index can be a fifth from the others'.", "check_against_measurements": {"summary": "Against measurements on chalcogenide films and glasses, this method's mean error, and its root-mean-square error in a change, were: density 3% low and 4% (32 cases, and 1 with no value); Young's modulus 14% low and 20% (32 cases); index 7% high and 11% (18 cases); dielectric constant κ 4% high and 24% (8 cases, and 2 with no value); Tauc gap 22% low and 29% (27 cases). Over amorphous materials of all sorts, they were 1% high and 2% for 50 bond lengths, and 1% high and 13% for 53 coordination numbers. Between like materials the Tauc gap did no better than predicting no change. There were too few cases to judge dielectric constant κ. No formation energy or thermal conductivity was compared.", "properties": {"density": {"bar": "met", "least_change_taken_as_resolved": "10%"}, "Young's modulus": {"bar": "missed, with an error in a change of 20%, against a bar of 13% and 44% for predicting no change", "least_change_taken_as_resolved": "22%"}, "refractive index": {"bar": "missed, with an error in a change of 11%, against a bar of 3.5% and 22% for predicting no change", "least_change_taken_as_resolved": "13%"}, "mean bond length": {"bar": "missed, with an error in a change of 2.7% among films, against a bar of 2% and 22% for predicting no change", "least_change_taken_as_resolved": "4%"}, "mean coordination number": {"bar": "missed, with an error in a change of 13% (15% among films), against a bar of 10% and 69% for predicting no change", "least_change_taken_as_resolved": "17%"}}, "failed": {"Tauc gap, between like materials": "an error in a change of 29%, against a bar of 9% and 24% for predicting no change"}}, "atoms_in_the_cell": {"Ge": 35, "Se": 35, "Te": 30}, "density_g_per_cm3": 4.794, "youngs_modulus_gpa": 22.205, "mean_coordination": 2.7, "mean_bond_length_angstrom": 2.498, "formation_energy_ev_per_atom": -0.076, "static_dielectric_constant": 13.172, "refractive_index": 3.2, "tauc_gap_ev": 0.866, "bulk_modulus_gpa": 16.788, "shear_modulus_gpa": 8.677, "electronic_dielectric_constant": 9.136, "hse06_gap_between_levels_at_gamma_ev": 1.123, "failures": [], "structure_from_the_learned_potential": {"cubic_cell_side_angstrom": 14.656, "positions_angstrom": {"Ge": [[0.463, 7.591, 14.608], [0.718, 9.145, 3.144], [3.914, 10.275, 9.404], [5.607, 8.618, 3.66], [6.926, 1.173, 2.449], [13.342, 11.971, 8.028], [5.025, 1.986, 6.988], [12.777, 10.152, 5.312], [8.258, 10.239, 2.395], [13.588, 14.511, 11.011], [1.907, 11.189, 5.751], [9.044, 6.926, 9.862], [7.128, 8.321, 14.376], [5.722, 9.061, 6.958], [9.741, 9.87, 13.341], [10.698, 13.647, 13.835], [4.394, 3.748, 2.794], [2.725, 2.767, 6.395], [9.626, 13.289, 2.921], [8.161, 0.732, 5.809], [1.608, 14.164, 0.98], [7.65, 14.241, 11.296], [14.09, 12.251, 2.711], [12.121, 4.903, 9.479], [1.625, 8.952, 12.007], [11.747, 4.052, 3.994], [8.933, 4.849, 1.443], [5.82, 4.178, 13.918], [7.273, 6.111, 13.204], [10.723, 6.663, 6.77], [11.637, 6.317, 12.853], [0.271, 2.221, 3.189], [0.385, 2.63, 8.719], [5.728, 2.783, 10.031], [0.41, 11.393, 9.669]], "Se": [[9.5, 5.125, 13.492], [13.035, 2.138, 4.606], [8.136, 2.438, 4.095], [4.839, 10.413, 4.98], [7.943, 8.317, 3.931], [3.601, 8.351, 8.153], [4.49, 6.805, 4.751], [14.305, 13.074, 0.377], [2.461, 12.077, 8.703], [8.362, 13.599, 13.486], [14.655, 12.506, 11.739], [14.385, 2.721, 0.966], [11.87, 0.634, 12.548], [12.524, 6.947, 8.339], [0.296, 9.053, 10.041], [13.095, 4.891, 11.64], [9.362, 8.516, 0.727], [3.68, 10.102, 11.792], [11.548, 11.413, 13.493], [0.453, 9.847, 13.884], [14.236, 12.421, 5.854], [13.302, 9.8, 2.284], [4.46, 1.012, 9.072], [8.796, 7.776, 7.653], [9.946, 13.962, 5.196], [12.747, 3.078, 8.148], [10.974, 14.57, 1.406], [9.777, 4.666, 9.782], [4.21, 5.069, 0.819], [10.985, 3.587, 1.797], [5.891, 0.044, 5.839], [1.844, 11.255, 3.006], [4.572, 1.417, 2.589], [10.456, 11.092, 3.079], [1.731, 7.35, 1.979]], "Te": [[8.97, 1.412, 8.205], [4.172, 3.734, 11.914], [7.713, 2.531, 0.312], [7.289, 10.211, 12.612], [2.106, 4.528, 8.222], [6.626, 6.56, 10.74], [1.872, 6.483, 12.74], [11.27, 7.747, 4.469], [4.745, 0.194, 13.712], [12.775, 6.564, 0.508], [1.474, 14.64, 3.577], [13.415, 6.037, 4.188], [0.671, 1.824, 11.156], [1.92, 1.822, 14.526], [10.921, 8.414, 11.339], [12.643, 14.387, 8.59], [2.036, 4.12, 4.129], [3.772, 12.769, 0.606], [6.18, 11.228, 8.792], [6.298, 4.11, 7.828], [5.036, 8.952, 1.112], [0.664, 8.668, 5.714], [11.402, 10.387, 7.759], [9.1, 13.513, 9.255], [5.222, 13.304, 11.418], [6.147, 4.844, 4.42], [10.002, 4.273, 5.962], [7.861, 2.168, 11.399], [1.047, 0.85, 6.939], [7.092, 13.213, 2.337]]}}, "structure_relaxed_by_dft": {"cubic_cell_side_angstrom": 14.681, "positions_angstrom": {"Ge": [[0.553, 7.452, 14.556], [0.596, 8.995, 3.05], [3.917, 10.275, 9.364], [5.609, 8.609, 3.479], [6.89, 1.159, 2.444], [13.399, 12.093, 8.166], [5.053, 2.048, 7.039], [12.945, 10.432, 5.267], [8.273, 10.27, 2.284], [13.683, 14.569, 11.208], [1.984, 11.094, 5.738], [9.052, 7.379, 9.835], [7.265, 8.216, 14.257], [5.666, 9.075, 6.821], [10.002, 9.892, 13.413], [10.691, 13.789, 13.925], [4.384, 3.735, 2.876], [2.706, 2.755, 6.509], [9.572, 13.318, 2.884], [8.185, 0.768, 5.791], [1.502, 14.068, 1.086], [7.647, 14.354, 11.274], [13.786, 11.959, 2.695], [11.921, 5.05, 9.499], [1.732, 8.914, 11.991], [11.743, 4.101, 4.043], [8.961, 4.923, 1.421], [5.844, 4.15, 14.022], [7.273, 6.016, 13.067], [10.573, 6.812, 6.752], [11.726, 6.317, 12.992], [0.235, 2.177, 3.231], [0.258, 2.799, 8.818], [5.81, 2.761, 10.12], [0.448, 11.461, 9.783]], "Se": [[9.539, 5.091, 13.514], [13.007, 2.149, 4.629], [8.164, 2.437, 4.05], [4.743, 10.408, 4.74], [7.937, 8.353, 3.798], [3.547, 8.388, 8.042], [4.497, 6.826, 4.64], [14.198, 13.048, 0.464], [2.479, 12.108, 8.74], [8.391, 13.546, 13.399], [0.11, 12.561, 11.878], [14.415, 2.595, 0.988], [12.043, 0.728, 12.785], [12.35, 7.098, 8.373], [0.374, 9.097, 10.036], [13.005, 4.882, 11.62], [9.428, 8.526, 0.708], [3.765, 10.091, 11.749], [11.634, 11.594, 13.719], [0.579, 9.741, 13.907], [14.437, 12.508, 6.078], [13.296, 9.557, 1.925], [4.572, 0.99, 9.127], [8.49, 7.694, 7.373], [9.88, 13.933, 5.167], [12.707, 3.272, 8.122], [10.81, 0.098, 1.448], [9.606, 4.894, 9.729], [4.262, 5.084, 0.899], [11.045, 3.688, 1.796], [5.924, 0.088, 5.894], [1.621, 11.167, 3.057], [4.539, 1.396, 2.659], [10.472, 11.136, 2.96], [1.792, 7.264, 1.944]], "Te": [[9.293, 1.414, 8.053], [4.245, 3.295, 12.142], [7.754, 2.529, 0.323], [7.608, 10.075, 12.455], [2.122, 4.563, 8.311], [6.501, 6.5, 10.675], [2.016, 6.426, 12.65], [11.357, 7.881, 4.482], [4.666, 0.067, 13.894], [13.035, 6.174, 0.538], [1.356, 14.586, 3.66], [13.407, 6.062, 4.414], [0.593, 1.972, 11.266], [1.931, 1.677, 14.585], [11.693, 8.633, 11.902], [12.673, 14.476, 8.838], [2.04, 4.075, 4.194], [3.653, 12.65, 0.738], [6.167, 11.172, 8.63], [6.232, 4.21, 7.975], [5.154, 8.993, 0.907], [0.587, 8.676, 5.679], [11.451, 10.567, 7.541], [8.858, 13.579, 9.066], [5.209, 13.387, 11.533], [6.16, 4.849, 4.45], [9.946, 4.385, 5.922], [8.038, 2.214, 11.366], [0.936, 0.931, 7.137], [7.04, 13.21, 2.293]]}}, "run_times": ["melt and quench on a learned NEP in LAMMPS, and an anneal on PET-MAD-S 1.6, 6 runs (100 atoms): 678 to 720 s each on 4 vCPUs (Intel Xeon).", "r²SCAN+rVV10 relaxation in VASP, 6 runs (100 atoms): 374 to 1,259 s each on 16 vCPUs (AMD EPYC, Intel Xeon).", "r²SCAN response to a field in VASP, 4 runs (100 atoms): 1,137 to 2,491 s each on 16 vCPUs (AMD EPYC, Intel Xeon).", "r²SCAN+rVV10 force constants in VASP, 4 runs (100 atoms): 452 to 504 s each on 16 vCPUs (AMD EPYC, Intel Xeon).", "r²SCAN+rVV10 elastic constants in VASP, 6 runs (100 atoms): 682 to 1,099 s each on 16 vCPUs (AMD EPYC, Intel Xeon).", "HSE06 levels in VASP, 4 runs (100 atoms): 222 to 273 s each on 16 vCPUs (AMD EPYC).", "r²SCAN optical spectrum in VASP, 4 runs (100 atoms): 489 to 552 s each on 16 vCPUs (AMD EPYC)."]}